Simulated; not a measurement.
{"formula": "Ca3RuN3", "space_group": "P6_3/m", "property": "plasma frequency and Fermi velocity", "method": {"name": "r²SCAN", "program": "The DFT code and BoltzTraP2 26.3.1", "known_error": "In our tests on 28 metals, its plasma frequencies missed the measured ones by 13% in the median and were mostly too high, most of all in the magnets Fe and FeSn, at 1.7 and 2.6 times the measured."}, "notes": ["BoltzTraP2 interpolated the bands from 2458 irreducible k-points. The sums over the Fermi surface are at 300 K, without spin–orbit coupling, averaged over magnetic domains. The plasma frequency is Drude's, unscreened. All electrons are taken to have one mean free path λ, which isn't calculated. Correlations that make electrons heavier are left out.", "These are the figures of the magnetic order that is given, and can change much with that order.", "The remaining notes are on the crystal's structure and ground state.", "r²SCAN can give a metal moments that are too large, or that the real one lacks, and can choose the wrong order."], "caution": "Some of these results are doubtful; see the notes after them.", "values": {"plasma_frequency_eV": 0.61, "rms_fermi_velocity_1e5_m_per_s": 1.26, "resistivity_times_mean_free_path_1e-16_ohm_m2": 187, "lowest_plasma_frequency_eV": 0.41, "highest_plasma_frequency_eV": 0.88, "resistivity_times_mean_free_path_along_best_axis_1e-16_ohm_m2": 95.9, "resistivity_times_mean_free_path_along_worst_axis_1e-16_ohm_m2": 358}, "structure": {"cell": {"a": 7.323, "c": 4.96}, "sites": [["Ca", "6h", 0.36, 0.097, 0.25], ["Ru", "2c", "1/3", "2/3", 0.25], ["N", "6h", 0.104, 0.7126, 0.25]], "relaxed_in": "r²SCAN", "starting_structure": "a calculated one, made by putting other elements into a structure from the Materials Project or the Crystallography Open Database and relaxing it with the learned potential PET-OMat"}, "ground_state": {"method": "r²SCAN", "program": "dft", "energy_above_hull_meV_per_atom": 63, "magnetic_order": "antiferromagnetic"}, "notes_on_the_results": {"notes": ["The plasma frequency is 0.41 eV in the ab plane and 0.88 along c, with a root mean square of 0.61. On their own k-mesh, these sums have 0.15 states per eV and atom at the Fermi level.", "The resistivity times λ is 358 × 10⁻¹⁶ Ω m² in the ab plane and 95.9 along c, with a harmonic mean of 187.", "In this method it has few carriers, whose number rests on a slight overlap of the bands, so these figures are only rough.", "The remaining notes are on the crystal's structure and ground state.", "The crystal lies 63 meV per atom above another structure of this formula, one from Alexandria in space group Cmcm.", "In its magnetic order, a distortion strains the crystal by up to 0.4% and shifts atoms by up to 0.07 Å, which is averaged out in the structure that is given.", "The ground state leaves out spin–orbit coupling, which is strong on Ru, and can change or remove the moments, and with them the order and any gap."]}, "run_times": {"this_property": ["r²SCAN single point with band energies, 14 runs (28 atoms, 192 k-points, spin-polarised): from 68 s (bands at 52 k-points) to 2.7 min (bands at 491 k-points) on 16 vCPUs (AMD EPYC), summing to 30 min.", "BoltzTraP2, band interpolation and Boltzmann transport, 5 runs (28 atoms, 18 bands): from 3 s (322 irreducible k-points) to 37 s (2,458 irreducible k-points) on 4 vCPUs (AMD EPYC), summing to 60 s.", "Together these used 8.0 vCPU-hours."]}}